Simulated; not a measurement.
{"material": "amorphous Fe₈₂B₆Co₆Zr₆", "nominal_atomic_percent": {"B": 6.0, "Co": 6.0, "Fe": 82.0, "Zr": 6.0}, "how_its_cells_were_made": "The learned potential PET-OMat-S 1.0 cooled 4 melts of about 100 atoms (starting temperature 2500 to 2700 K) at 69 to 76 K/ps, with its pressure corrected to DFT's, to 45% of their starting temperature, and then to 300 K in a few ps. VASP, in r²SCAN at one k-point, with collinear spin from a ferromagnetic start, then relaxed each glass's atoms and volume at 0 K. So fast a quench leaves more disorder than a real glass has, and the composition may really crystallise or unmix.", "cell": "Number 1 of 4. One cell's values scatter about the glass's.", "atoms_in_the_cell": {"B": 6, "Co": 6, "Fe": 82, "Zr": 6}, "structure": {"method": "A learned potential's quench, relaxed in r²SCAN by VASP.", "cubic_cell_side_angstrom": 10.69, "positions_angstrom": {"B": [[2.57, 10.53, 5.29], [1.68, 1.58, 8.01], [10.24, 9.03, 9.4], [7.42, 5.45, 2.4], [1.95, 7.87, 4.65], [3.05, 1.52, 5.57]], "Co": [[0.94, 0.84, 1.72], [4.25, 8.75, 8.11], [1.82, 7.57, 2.71], [7.22, 10.29, 6.17], [6.56, 3.93, 3.63], [9.81, 0.38, 10.19]], "Fe": [[2.14, 3.01, 4.01], [6.38, 4.26, 1.08], [2.78, 6.55, 8.63], [6.71, 1.81, 5.48], [7.94, 3.96, 5.67], [6.35, 6.98, 0.65], [3.04, 0.87, 3.46], [7.44, 9.8, 1.87], [5.53, 8.56, 5.34], [9.58, 10.1, 5.87], [6.96, 4.68, 9.62], [4.6, 2.38, 4.55], [0.07, 2.63, 0.21], [6.8, 5.51, 7.32], [2.08, 6.99, 0.39], [0.43, 9.29, 0.65], [1.1, 9.32, 6.07], [9.45, 5.78, 6.2], [6.7, 2.93, 7.79], [2.68, 9.53, 1.13], [3.28, 8.58, 6.1], [2.84, 0.07, 7.48], [2.68, 5.24, 2.23], [4.42, 2.01, 7.38], [1.69, 6.64, 6.35], [0.09, 10.68, 8.0], [9.23, 1.22, 1.71], [8.24, 0.47, 3.99], [4.55, 4.41, 8.44], [10.64, 1.14, 3.95], [7.74, 8.92, 4.28], [10.63, 7.99, 7.6], [10.41, 7.3, 1.86], [5.24, 5.67, 2.6], [0.19, 3.23, 2.72], [8.68, 6.0, 0.77], [8.71, 3.74, 1.56], [1.04, 1.35, 6.06], [3.98, 7.45, 1.77], [9.3, 5.18, 3.48], [2.21, 3.03, 1.13], [8.44, 9.55, 8.4], [3.81, 6.96, 4.22], [0.06, 6.98, 10.02], [3.96, 4.7, 4.4], [7.36, 0.32, 10.37], [4.03, 10.58, 9.72], [10.58, 3.68, 5.41], [4.19, 5.26, 0.15], [3.6, 1.14, 1.13], [0.05, 2.66, 8.34], [1.59, 0.62, 10.01], [5.84, 8.15, 2.95], [2.82, 2.61, 9.39], [8.3, 1.18, 8.19], [8.84, 4.01, 7.83], [8.12, 7.44, 2.52], [9.77, 4.56, 9.91], [5.43, 4.01, 6.08], [8.72, 2.73, 3.8], [1.26, 9.73, 3.57], [8.38, 7.97, 6.42], [4.09, 8.11, 10.3], [1.85, 8.91, 9.17], [1.21, 5.47, 4.14], [5.84, 10.52, 3.76], [8.77, 8.61, 0.26], [5.11, 9.86, 1.25], [3.68, 9.28, 3.62], [9.69, 9.65, 2.69], [6.37, 8.21, 7.48], [0.33, 5.4, 7.96], [5.44, 6.61, 9.03], [4.64, 0.07, 5.75], [4.32, 3.35, 2.21], [6.39, 8.93, 9.8], [9.19, 1.8, 6.1], [1.68, 4.68, 9.88], [4.44, 6.33, 6.67], [8.29, 2.58, 10.19], [5.93, 0.11, 8.05], [0.34, 5.1, 1.29]], "Zr": [[2.47, 3.86, 6.71], [5.38, 2.33, 10.1], [8.42, 6.85, 8.87], [6.54, 1.75, 2.18], [6.82, 6.3, 4.78], [10.18, 7.66, 4.56]]}}, "density": {"method": "The volume that VASP's r²SCAN gave after the learned potential's quench.", "known_error": "Against 31 measured amorphous metals it was 3% high on average, and its root-mean-square error in a change was 9%.", "g_per_cm3": 7.54}}